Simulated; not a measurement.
{"formula": "Zr2VGe2", "space_group": "P4/mbm", "property": "magnetic ground state among collinear orders", "method": {"name": "r²SCAN", "program": "dft", "known_error": "On metals of V to Ni other than oxides and halides in our tests, it told rightly whether a magnet has a net moment or is an antiferromagnet in 82 of 96, made strong magnets' net moments 14% too large on average, and gave moments to 13 of 22 that have no magnetic order. Its competing phases and elements may have used any of our builds. Put on one zero, their energies agreed within 0.13 meV per atom in nine of ten, but about one magnetic run in fifty ended in another state."}, "notes": ["The moments are spins alone, and a site's is that within a sphere whose radius is about 0.4 of its atom's shortest bond.", "Plain r²SCAN's moments in the antiferromagnetic metals that we tested were about right where the measured ones are large, but 1 to 2 μB too high where those are about 2 μB or less. Plain r²SCAN also gives moments, small or large, to many metals that have no magnetic order."], "caution": "Some of these results are doubtful; see the notes after them.", "structure": {"cell": {"a": 6.82, "c": 3.858}, "sites": [["Zr", "4g", 0.1714, 0.6714, 0], ["V", "2b", 0, 0, 0.5], ["Ge", "4h", 0.3664, 0.8664, 0.5]], "relaxed_in": "r²SCAN", "starting_structure": "a calculated one from the Alexandria database"}, "values": {"magnetic_order": "antiferromagnetic", "kind_of_order_is_decided_in_this_method": true, "net_moment_μB_per_formula_unit": 0.0, "site_moments_μB": {"V": [1.59, -1.59]}, "list_of_orders": [{"order": "the ground state's order (spins opposed in all of the V–V pairs at 3.84 Å, half at 4.84 Å and all at 6.84 Å)", "energy_meV_per_magnetic_atom": -51}, {"order": "spins opposed in all of the V–V pairs at 3.84 Å, all at 4.84 Å and none at 6.84 Å", "energy_meV_per_magnetic_atom": -47}, {"order": "spins opposed in all of the V–V pairs at 3.84 Å, half at 4.84 Å and half at 6.84 Å", "energy_meV_per_magnetic_atom": -28}, {"order": "spins opposed in none of the V–V pairs at 3.84 Å, half at 4.84 Å and all at 6.84 Å", "energy_meV_per_magnetic_atom": -26}, {"order": "parallel spins", "energy_meV_per_magnetic_atom": 0}]}, "ground_state": {"method": "r²SCAN", "program": "dft", "energy_above_hull_meV_per_atom": 55}, "notes_on_the_results": {"notes": ["By their coarse meshes of k-points, the list's energies can be several meV off.", "Spins are opposed in all of the V–V pairs at 3.86 Å and in half at 4.82 Å. The spins form alternating (111) layers, 3.0 Å apart.", "This is the lowest state found from nine collinear starts. The list's distances and energies, per V, are from rougher runs with fewer k-points, on the structure relaxed from parallel spins. With the two compared states relaxed and with the full k-points, this state lies 53 meV per V below parallel spins. The list leaves out further states, from −23 up."]}}